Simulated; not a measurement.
{"fragment": "Si2H6", "formula": "Si2H6", "covered_by": "F*, 21 in the cell, or 16.9 a nm²", "face": "tetragonal WSi₂(112)", "about": "Part of a network of reactions for the thermal atomic layer deposition of WSi2 on itself. The slab was cut from the crystal at rev-vdW-DF2's lattice (a = 3.226, c = 7.858 Å), and is 8.4 Å thick, with its lowest 57% of atoms held and Si outermost. In rev-vdW-DF2 it had the lowest surface energy of 19 endings of 9 low-index faces that aren't polar, each in its smallest cell, at chemical potentials midway between those of the film's equilibria with its two neighbouring solids. In rev-vdW-DF2's tests of this slab with Cl, CO and an adatom, a finer k-mesh than the energies' moved an energy of adsorption by up to 0.005 eV (0.3%), a wider cell (where the site was the same) by 0.04 eV (2.4%), and more held layers by 0.09 eV (5.5%), where the percentages are of those energies' mean size. Its outer atoms shift off their symmetric places, in patterns that lie within 0.02 eV a cell of one another. The film is taken to be this form of the crystal, though it may grow in another, or be amorphous.", "method": "Plane-wave PAW DFT in our DFT code. rev-vdW-DF2 made the structures and vibrations, from starts that learned potentials proposed, and r²SCAN+rVV10, optB88-vdW and RPBE are single points on those structures. optB88-vdW is close kin to rev-vdW-DF2, so their agreement shows little. RPBE has no dispersion, so it binds large fragments too weakly, to the slab and to each other. A star marks what is adsorbed. Energies are electronic, with no zero-point energy unless they say so. PET-MAD ran with D3 dispersion. The slab is W24Si60, with its lowest 48 atoms held, in a cell of 1.24 nm² by 27.5 Å, with a dipole correction. Its k-mesh is 2×2 shifted for structures and 3×3 for energies, which are extrapolated from a Gaussian smearing of 0.2 eV. Each energy had a search for lower electronic states. rev-vdW-DF2's also tested for a magnet, and the other methods have spin only where it found one. In a bond or a structure the slab's atoms are marked (s) and the layer's (l), and z is from the slab's highest atom under the layer alone. Atoms count as bonded within 1.22 times the sum of their covalent radii plus 0.1 Å, and hollows of different stacking aren't told apart. Wavenumbers are with the slab held still, so by the reduced mass the stretch of a bond to one of its atoms is too low, by up to about half where that atom is much the lighter. The layer is held still too, so the stretch of a heavy atom's bond to one of its light atoms can be several times too low. The layer's copies are spectators, and whatever the equation names is added to them. Every structure has that same count, which stay whole on the slab but are arranged anew, and its energy is taken against the layer alone, as its own search arranged it, which needn't be the lowest way. What is added can squeeze the spectators into the rest of a small cell, which can cost more than on a wide face at this coverage. Only a metal atom that is added, bare or in a complex, may bond to spectators, and not if one of its ligands is their like. Any other bond to one counts as another species, and so as another step. Whether such a layer would form, or last at a process's temperature, isn't tested here.", "the_layer_alone_in_rev-vdW-DF2": {"copies_by_their_bonds": {"F to 1 Si": 13, "F to 1 Si and 1 W": 4, "F to 2 Si": 4}, "it_rebuilds_the_face": "It moves atoms of the slab by up to about 1.4 Å."}, "known_errors": ["Against 9 binding energies of H, O and small molecules on Ru, Rh and Ir, derived from measurements, the mean absolute error was 0.33 eV (29% of the mean size) in rev-vdW-DF2, 0.49 (43%) in r²SCAN+rVV10, 0.33 (29%) in optB88-vdW and 0.29 (25%) in RPBE. In rev-vdW-DF2, all of them were too strong. RPBE's error is mostly that of NH₃ and two alkanes, which it binds too weakly or not at all. In rev-vdW-DF2, 7 differences between them of over 0.2 eV (0.61 on average) were 25% off, and 100% had the right sign. So rev-vdW-DF2 missed our pass mark (0.2 eV and 25%, with differences under 50% off and 85% right in sign). Trends between faces are barely tested. No measured case had a halogen, a precursor or a large ligand, or was on Mo or a compound.", "That check is of clean faces. Among spectators only two values were checked, water's binding among O on Ru and CO's barrier to burning among O on Rh (with 0.44 of a layer, against the measured 0.5), and the mean absolute error was 0.18 eV (20% of the mean size) in rev-vdW-DF2, 0.33 (37%) in r²SCAN+rVV10, 0.18 (21%) in optB88-vdW and 0.27 (30%) in RPBE. These are too few for a pass.", "A lower arrangement may exist. A fragment that is no step's reactant has seldom had such a start.", "Of 161 random states and tops on covered faces, a search twice as long from another seed found one lower by over 0.1 eV for 29 (18%), by 1.12 eV at most, and only a higher one for 25. It found one for 1 of the 2 that had none.", "In 14 random cases with no spin in the narrower cells, VASP's r²SCAN+rVV10 gave the saddles' heights over their two ends within 0.008 eV of this program's on average (1.0% of their mean size), and 0.04 eV at worst."], "search": "The learned potential PET-MAD relaxed 112 starts, and then 64 changes to the lowest. The starts brought the free molecule down onto the layer or into a hole in it, or took its poses from the clean face, so a lower form may lie behind a barrier. Some were set aside, as one of the slab's atoms left its site (34 starts). Another learned potential relaxed the lowest again. DFT relaxed 5 of the proposed structures.", "reaction": "Si2H6(g) → Si2H6*", "its_energy_eV": {"covered": {"rev-vdW-DF2": -0.33, "r²SCAN+rVV10": -0.34, "optB88-vdW": -0.46, "RPBE": 0.19, "range": "0.65 eV, 197% of their mean size (0.13 eV without RPBE)", "signs": "differ, but only by RPBE's"}, "clean": {"rev-vdW-DF2": -0.39, "r²SCAN+rVV10": -0.38, "optB88-vdW": -0.46, "RPBE": 0.2}}, "rise_from_the_clean_face_eV": {"rev-vdW-DF2": 0.06, "r²SCAN+rVV10": 0.04, "optB88-vdW": 0.0, "RPBE": -0.02, "range": "0.08 eV, of values near zero (0.06 eV without RPBE)", "signs": "too near zero to tell"}, "in_rev-vdW-DF2": {"bonded": "it lies clear of the slab", "bonded_on_the_clean_face": "no bond to the slab", "bonds_to_the_slab_Å": "none, and the nearest contact is 3.25 Å", "own_bonds_Å": {"Si1–H2": 1.49, "Si1–H3": 1.5, "Si1–H4": 1.49, "Si1–Si5": 2.35, "Si5–H6": 1.49, "Si5–H7": 1.49, "Si5–H8": 1.49}, "bader_charge_e": 0.05, "bader_charges_e": {"Si1": 1.9, "H2": -0.64, "H3": -0.65, "H4": -0.64, "Si5": 2.0, "H6": -0.65, "H7": -0.64, "H8": -0.64}, "work_function_eV": {"the_layer_alone": 6.62, "with_it": 6.5}, "wavenumbers_cm-1": "30 35 49 57 81 141 199 367 376 417 608 614 811 886 907 915 923 932 2141 2148 2154 2161 2166 2172", "to_the_nearest_spectators_Å": ["H3–F(l) 2.64", "H3–F(l) 2.74", "Si5–F(l) 3.44"], "structure_Å": "Si1 0.00 0.00 2.94; H2 1.38 0.51 3.21; H3 -0.11 -0.24 1.46; H4 -0.18 -1.32 3.60; Si5 -1.63 1.52 3.66; H6 -1.61 1.59 5.15; H7 -2.99 1.08 3.22; H8 -1.36 2.89 3.11; F(l) -1.94 0.21 -0.39; F(l) -1.37 -2.08 -0.12; F(l) -2.72 2.42 0.52"}, "notes_on_the_results": {"doubts": ["Si2H6*, with the layer, moves an atom of the slab by about 1.17 Å, so it doesn't simply lie on the face as that was cut."]}, "run_times": ["a search for a fragment's layers with the learned potential PET-MAD (113 atoms): 4,293 s on 16 vCPUs (AMD EPYC).", "anneals by molecular dynamics, and relaxations with a learned potential, and not DFT (105 atoms): 107 s on one shared H100.", "relaxations with a learned potential, and not DFT, 2 runs (105 to 113 atoms): 2 to 3 s each on one shared H100.", "rev-vdW-DF2 relaxation of a slab in our DFT code, 10 runs (105 to 113 atoms): 74 to 388 s each on 16 vCPUs (AMD EPYC, Intel Xeon).", "rev-vdW-DF2 single point on a slab in our DFT code, with a search for lower electronic states, 6 runs (105 to 113 atoms): 23 to 687 s each on 16 vCPUs (AMD EPYC, Intel Xeon).", "a search for a fragment's poses with the learned potential PET-MAD (92 atoms): 310 s on 16 vCPUs (AMD EPYC).", "a search for a fragment's poses among spectators with the learned potential PET-MAD (113 atoms): 965 s on 16 vCPUs (AMD EPYC).", "r²SCAN+rVV10 single point on a slab in our DFT code, with a search for lower electronic states, 3 runs (105 to 113 atoms): 128 to 225 s each on 16 vCPUs (AMD EPYC, Intel Xeon).", "optB88-vdW single point on a slab in our DFT code, with a search for lower electronic states, 3 runs (105 to 113 atoms): 38 to 119 s each on 16 vCPUs (AMD EPYC, Intel Xeon).", "RPBE single point on a slab in our DFT code, with a search for lower electronic states, 3 runs (105 to 113 atoms): 38 to 52 s each on 16 vCPUs (AMD EPYC, Intel Xeon).", "rev-vdW-DF2 force constants of an adsorbate by finite differences in our DFT code, 2 runs (113 atoms): 310 to 334 s each on 16 vCPUs (AMD EPYC)."]}